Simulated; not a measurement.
{"property": "core-level binding energies and their shifts (XPS)", "surface": "β-Si₃N₄(0001) with 6.0 NH₂ and 6.0 NH per nm²", "species": "What this step leaves on the surface.", "step": "First ligand exchange, on β-Si₃N₄(0001) with 6.0 NH₂ and 6.0 NH per nm²: Sb(NMe₂)₃ binds at N–H and loses NMe₂ as HNMe₂", "equation": "N–H* + Sb(NMe₂)₃ → N–Sb(NMe₂)₂* + HNMe₂", "notation": "A star marks what is bound to the surface. NMe₂ is dimethylamido.", "molecules": ["Sb(NMe₂)₃, tris(dimethylamido)antimony", "HNMe₂, dimethylamine"], "structure_from": "r²SCAN+rVV10 in our DFT code relaxed it, after a search with a learned potential. In that functional the step's energy is -0.57 eV, where a negative one is downhill. That doesn't show that the step occurs, and the product may have lower forms.", "series": ["Core levels after a step on several surfaces: Sb(NMe₂)₃ binds at X–H and loses NMe₂ as HNMe₂, changing the surface", "Core levels after a step on β-Si₃N₄(0001) with 6.0 NH₂ and 6.0 NH per nm²: M(NMe₂)₃ binds at N–H and loses NMe₂ as HNMe₂, changing the central atom M", "Core levels after a step on β-Si₃N₄(0001) with 6.0 NH₂ and 6.0 NH per nm²: SbL₃ binds at N–H and loses L as HL, changing the ligand L"], "slab": "The slab was cut from the bulk crystal, with five atomic planes. Its lowest layers are held at the bulk's places, and their cut bonds are capped with H. Its top was annealed with the learned potential PET-MAD-S 1.6, and r²SCAN+rVV10 then chose among several forms. Here its cell has 45 Si, 71 N, 56 H, Sb and 4 C in all, on 1.50 nm², which makes 0.67 of the added species per nm². The crystal's own narrow channels run straight through the slab, to its held back.", "definition": "A binding energy is the energy that takes one electron out of that atom's core shell, with the other electrons relaxed and the nuclei held, as in the main line of an X-ray photoelectron spectrum (XPS). It counts from the clean face's vacuum level, with the substrate's own lines held where they are on the clean face, as spectra are aligned in practice. A measured spectrum counts from the sample's Fermi level, and so lies several eV lower, so it's the distances between the lines here, the substrate's included, that compare with one. A shift is this line less the other, so that a positive one is a higher binding energy. Its initial-state part is the change in the depth of the shell's Kohn–Sham level without a hole, and its final-state part is the rest, which is negative where the hole is better screened. Satellites, multiplets and vibrations are left out.", "method": "Plane-wave PAW DFT in VASP 6.6.1, in r²SCAN, HSE06 and PBEsol, all on that one structure, with a cutoff of 450 eV, real-space projectors, Gaussian smearing of 0.05 eV, the Γ point, and the Coulomb kernel cut off across the vacuum. The PAW files are Si_GW, N_GW, H, Sb_d_GW and C. Each energy is the difference of two self-consistent total energies, with and without the hole (ΔSCF). The hole is spherical and has no spin, and the rest of the core is frozen. The runs have no spin. The electron leaves the slab. Our own classical correction turns the thin slab, with a hole in every cell, into a thick solid with one hole. It treats the hole as a charge in a layered dielectric (after Komsa and Pasquarello, Phys. Rev. Lett. 110, 095505, 2013), whose permittivity is the slab's own answer to a field in r²SCAN. With a hole the bands' fillings are held, with few or no empty bands, so VASP's warnings of too few bands and of their order are expected. The energy is minimised until a step gains under 3 meV, or for at most 16 steps (twice, if those still gain over 30), in PBEsol from the ground state's orbitals, and then in each other functional from the last one's. That aims at the state which grows out of the ground state, though where the hole pulls an empty level down, electrons can drift into it. Charges are Bader's, from critic2, and count the hole's own. They're only a rough guide to a shift, since a hole makes its atom's basin swell, and the border between two atoms of one element moves easily. So a species' gain of Bader electrons overstates what the hole draws from the slab, most of all where its atom is bonded to the surface. A bond here is a distance within about 0.4 Å of the sum of two covalent radii.", "scale": "The calculation gives only differences, so each functional is made to match one measured line of each element, which no shift depends on: Sb 3d5/2 at 528.2 eV from the Fermi level in antimony (as given by the X-Ray Data Booklet), with HSE06 made to match r²SCAN on SbH3 gas instead; N 1s at 405.52 eV in NH3 gas (as given by Jana and Herbert, 2023); C 1s at 290.84 eV in CH4 gas (as given by Wang and Chong, 2025); Si 2p3/2 at 107.1 eV in SiH4 gas (our estimate from the 107.3 eV that Ozaki et al., 2016 give for Si 2p, which we take for the doublet's centre). ", "known_errors": "Our lab check was on OH, water and small molecules on oxides, half of them on TiO₂. r²SCAN missed 14 measured shifts between two lines of one element in one sample by 0.30 eV on average, or 11% of their mean size (HSE06 by 0.31 eV and PBEsol by 0.29 eV), and by 1.1 at most, and had the right sign in 14 of the 14 of 0.2 eV or more. It missed 4 distances between lines of unlike elements by 0.34 eV on average, or 0.16% (HSE06 by 0.26 eV and PBEsol by 0.53 eV), and by 0.5 at most. That met our own marks. It had no case like this one, with such a species on this sort of substrate, so these values' errors may be larger. The scale of Sb is set in a metallic crystal, and carries over to other materials less well. On such scales r²SCAN's binding energies of gases were off from measurements by -0.1 to +0.1 eV for Sn, -1.2 to -0.3 eV for Ti, -1.1 to -0.3 eV for Cr, +0.3 to +0.4 eV for Fe and +0.2 to +0.9 eV for Co (at most 0.3%), and no other element was tested. A distance between such a line and another element's has that error too, and shifts between like compounds should be surer. On the molecules by which we chose the PAW files, r²SCAN's shifts differed on average from those of all-electron PySCF, whose whole core relaxes, by 0.01 eV for Sb (0%; 3 molecules; 0.03 eV in the final-state part alone), 0.04 eV for N (1%; 8 molecules; 0.02 eV in the final-state part alone), 0.05 eV for C (1%; 10 molecules; 0.03 eV in the final-state part alone) and 0.18 eV for Si (7%; 6 molecules; 0.11 eV in the final-state part alone). In tests on a few insulators and semiconductors, a line moved by 0.03 eV on average and 0.16 at most with the holes twice as far apart, at the same coverage (21 holes, in PBEsol); by 0.03 eV on average and 0.10 at most with a thicker slab (9 holes, in PBEsol); by 0.01 eV on average and 0.08 at most with a finer k-mesh (15 holes, in PBEsol); by 0.03 eV on average and 0.13 at most with a cutoff of 600 eV and exact projectors (9 holes, in r²SCAN). Between our thin slabs of one compound, the distance of the substrate's own lines from each other varies by up to about 0.4 eV (0.7 in SrTiO₃). No shift of a surface species from a free molecule was checked against measurements, and such a one also has the error of the face's vacuum level. The lines are for this coverage, and include the field of the species in the other cells. In three PBEsol tests outside metals, a quarter of the coverage moved a line by 0.14 to 0.37 eV, or 14 to 27% of the species' change to the vacuum level. A line also depends on its structure: bonds 0.02 Å shorter moved one molecule's Hf 4f by 0.22 eV.", "substrate": {"about": "Its own lines are of a hole on one atom near the clean slab's middle, which is only 4 Å under its outermost atoms, moved by their initial-state shifts to the mean of that element's atoms there.", "binding_energy_eV": {"Si 2p3/2": {"r²SCAN": 104.67, "HSE06": 104.68, "PBEsol": 104.55}, "N 1s": {"r²SCAN": 400.42, "HSE06": 400.44, "PBEsol": 400.55}}, "standard_deviation_of_those_atoms'_levels_in_r²SCAN_eV": {"Si": 0.05, "N": 0.1}, "electronic_permittivity_in_the_slab's_middle_in_r²SCAN": 4.0, "change_of_the_vacuum_level_from_the_clean_face's_in_r²SCAN_eV": 0.12}, "lines": [{"line": "Sb 3d5/2", "atom": "Sb1", "which_is": "Sb in C4H12N2Sb, bonded to 2 N, and to N of the surface", "atoms_like_it_with_itself": 1, "bond_lengths_ang": {"N": [2.03, 2.06], "surface N": [2.02]}, "height_over_the_clean_face's_outermost_heavy_atom_ang": 1.8, "doubt": "Its energy was slow to settle, probably as electrons drifted into a level that the hole pulls down. So every functional's value may include some or all of that transfer, and a measured line may be split, or lie higher. ", "binding_energy_eV": {"r²SCAN": 533.53, "HSE06": 533.62, "PBEsol": 533.5}, "shifts": [{"from": "free Sb(NMe2)3's Sb bonded to 3 N", "eV": {"r²SCAN": -1.16, "HSE06": -1.18, "PBEsol": -1.16}, "initial-state_part_in_r²SCAN_eV": -0.24, "final-state_part_in_r²SCAN_eV": -0.92}], "in_r²SCAN": {"bader_charge_without_and_with_the_hole_e": [1.58, 1.86], "species'_gain_of_bader_electrons_with_the_hole": 0.28, "correction_for_the_hole's_images_already_included_eV": 2.39}}, {"line": "N 1s", "atom": "N2", "which_is": "N in C4H12N2Sb, bonded to 2 C and Sb", "atoms_like_it_with_itself": 2, "bond_lengths_ang": {"C": [1.45, 1.45], "Sb": [2.06]}, "height_over_the_clean_face's_outermost_heavy_atom_ang": 2.7, "doubt": "Its energy was slow to settle, probably as electrons drifted into a level that the hole pulls down. So every functional's value may include some or all of that transfer, and a measured line may be split, or lie higher. ", "binding_energy_eV": {"r²SCAN": 402.23, "HSE06": 402.25, "PBEsol": 402.43}, "shifts": [{"from": "the substrate's own line", "eV": {"r²SCAN": 1.81, "HSE06": 1.81, "PBEsol": 1.88}, "initial-state_part_in_r²SCAN_eV": 1.53, "final-state_part_in_r²SCAN_eV": 0.28}, {"from": "free Sb(NMe2)3's N bonded to 2 C and Sb", "eV": {"r²SCAN": -1.08, "HSE06": -1.11, "PBEsol": -1.07}, "initial-state_part_in_r²SCAN_eV": -0.3, "final-state_part_in_r²SCAN_eV": -0.78}], "in_r²SCAN": {"bader_charge_without_and_with_the_hole_e": [-1.25, -1.18], "species'_gain_of_bader_electrons_with_the_hole": 0.15, "correction_for_the_hole's_images_already_included_eV": 2.49}}, {"line": "C 1s", "atom": "C3", "which_is": "C in C4H12N2Sb, bonded to 3 H and N", "atoms_like_it_with_itself": 4, "bond_lengths_ang": {"H": [1.09, 1.1, 1.1], "N": [1.44]}, "height_over_the_clean_face's_outermost_heavy_atom_ang": 2.6, "doubt": "Its energy was slow to settle, probably as electrons drifted into a level that the hole pulls down. So every functional's value may include some or all of that transfer, and a measured line may be split, or lie higher. ", "binding_energy_eV": {"r²SCAN": 289.73, "HSE06": 289.72, "PBEsol": 289.75}, "shifts": [{"from": "free Sb(NMe2)3's C bonded to 3 H and N", "eV": {"r²SCAN": -1.17, "HSE06": -1.2, "PBEsol": -1.17}, "initial-state_part_in_r²SCAN_eV": -0.29, "final-state_part_in_r²SCAN_eV": -0.88}], "in_r²SCAN": {"bader_charge_without_and_with_the_hole_e": [0.37, -0.75], "species'_gain_of_bader_electrons_with_the_hole": 0.11, "range_of_the_like_atoms'_initial-state_shifts_from_this_one_eV": [-0.07, 0.17], "correction_for_the_hole's_images_already_included_eV": 2.49}}, {"line": "N 1s", "atom": "N4", "which_is": "surface N bonded to H and Si, and to Sb of the species", "atoms_like_it_with_itself": 1, "bond_lengths_ang": {"H": [1.02], "Si": [1.73], "species Sb": [2.02]}, "hydrogen_bonds": ["accepted from N, 2.31 Å from the H", "donated to N, 2.11 Å from the H"], "height_over_the_clean_face's_outermost_heavy_atom_ang": 0.0, "doubt": "Its energy was slow to settle, probably as electrons drifted into a level that the hole pulls down. So every functional's value may include some or all of that transfer, and a measured line may be split, or lie higher. ", "binding_energy_eV": {"r²SCAN": 401.03, "HSE06": 401.06, "PBEsol": 401.16}, "shifts": [{"from": "the substrate's own line", "eV": {"r²SCAN": 0.61, "HSE06": 0.62, "PBEsol": 0.61}, "initial-state_part_in_r²SCAN_eV": 0.65, "final-state_part_in_r²SCAN_eV": -0.04}], "in_r²SCAN": {"bader_charge_without_and_with_the_hole_e": [-1.75, -1.46], "correction_for_the_hole's_images_already_included_eV": 2.25}}], "agreement_of_the_functionals": {"shifts_whose_sign_they_agree_on": 5, "shifts_whose_sign_they_disagree_on": 0, "their_mean_span": "0.04 eV, or 3% of the shifts' mean size"}, "clean_face's_top_atoms'_binding_energies_in_r²SCAN_eV": ["N bonded to 2 H and Si, 0.0 Å deep: 402.16", "N bonded to H and 2 Si, 1.5 Å deep: 400.95", "N bonded to 3 Si, 1.2 Å deep: 400.59", "N bonded to 3 Si, 2.9 Å deep: 400.64"], "structure": {"about": "In Å, with z along the outward normal. The atoms with lines are numbered, and the rest of the species and the slab's nearest atoms follow.", "cell_ang": [[13.158, 0.0, 0.0], [-6.579, 11.395, 0.0], [0.0, 0.0, 24.0]], "atoms": ["Sb1 0.00 0.00 0.00", "N2 1.00 -1.61 0.81", "C3 -2.08 -2.11 0.79", "N4 0.15 -0.82 -1.84", "N -1.81 -0.71 0.60", "C -2.76 0.17 1.23", "H -3.03 -2.40 0.30", "H -1.28 -2.71 0.36", "H -2.17 -2.37 1.85", "H -2.48 1.22 1.08", "H -2.83 0.00 2.32", "H -3.76 0.04 0.81", "C 2.34 -1.86 0.31", "C 0.96 -1.65 2.26", "H 2.36 -1.84 -0.78", "H 2.66 -2.87 0.62", "H 3.09 -1.15 0.69", "H -0.04 -1.40 2.62", "H 1.68 -0.97 2.74", "H 1.19 -2.67 2.61", "H -0.07 -1.81 -1.85", "Si -0.36 0.02 -3.25", "H 2.26 -0.36 -2.65", "H -4.67 -1.32 -1.02", "H -3.19 -0.87 -1.62", "H -1.25 -4.90 -1.00", "H -2.40 -3.93 -1.71", "H 4.18 -0.13 -1.70", "N 0.29 1.61 -3.09", "H 1.06 -3.34 -2.67", "N -4.16 -1.04 -1.84", "H 5.32 -1.12 -1.00", "H 4.19 -2.88 -2.65", "H -1.23 2.74 -0.99", "N 4.83 -0.89 -1.85", "N -2.06 0.23 -3.34", "N 0.29 -3.26 -3.34", "H 1.98 -5.13 -1.00", "N 0.06 -0.81 -4.72", "N -1.75 -4.69 -1.85", "H 3.41 -4.64 -1.70", "N 2.67 0.27 -3.34", "N 2.44 -4.85 -1.85", "H -2.41 0.87 -2.63"]}, "run_times": ["the ground state of a slab in VASP, in PBEsol and then r²SCAN and then HSE06, with its answer to a field (177 atoms): 3,952 s on 16 vCPUs (Intel Xeon).", "a core hole of a slab in VASP, in PBEsol and then r²SCAN and then HSE06, 4 runs (177 atoms): 1,710 to 2,319 s each on 16 vCPUs (AMD EPYC, Intel Xeon)."]}